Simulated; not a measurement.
{"material": "amorphous Sb₂₅As₁₄Se₆₁", "family": "selector and phase-change alloys", "design": {"base": "Se", "second": "Sb", "second_percent": 25, "third": "As", "third_percent": 14, "fourth": null, "fourth_percent": 0}, "nominal_atomic_percent": {"As": 14.0, "Sb": 25.0, "Se": 61.0}, "method": "A learned potential (a NEP) made 4 melts of about 100 atoms at 1400 K. The DFT code then cooled them on r²SCAN+rVV10's own forces, from 1200 to 300 K at 14 K/ps under 0.3 GPa, at Γ, with large-core PAW datasets, a cutoff of 300 eV, a smearing of 0.15 eV, steps of 10 fs and a loose convergence of the electrons. It then relaxed the atoms and the volume at 0 K, with its usual datasets. The load was chosen to bring six trial glasses near their measured densities when a learned potential cooled them. So fast a quench leaves more disorder than a real glass has, and the composition may really crystallise or unmix. The DFT code calculated the cells in r²SCAN+rVV10 at Γ, without spin. A cell counts as relaxed if no force is over 0.15 eV/Å. A learned potential proposes how the ions follow a strain or a field, and directions in which it slides are pinned. That can leave one cell's modulus a fifth too high. The moduli are Voigt's averages, an upper bound. Neighbours are counted within 0.4 Å of the sum of their covalent radii but not across four-membered rings, and their means are over the atoms. The mean bond length averages each kind of bond's median. The formation energy is from the elements' crystals, in the same build and at the same cutoff but on their own k-meshes, with no correction. The electrons' responses are plain r²SCAN's. ε∞ and the Born charges are by perturbation theory, on a shifted 2×2×2 mesh. The spectrum is the DFT code's, of independent electrons on a 2×2×2 mesh, with the empty bands raised by HSE06's shift. Tauc's line is fitted where α is 100,000 to 400,000 per cm. The index is at 1550 nm, from that spectrum alone. The index leaves out the defects' absorption, below the Tauc gap or under 0.25 eV in r²SCAN. From that cut up to the foot of the range of Tauc's fit, or to 0.2 eV above the cut if that is higher, ε₂ is capped by a curve of Tauc's form, (1 − cut/E)², which is scaled to meet the spectrum there, so that ε₂ falls to zero with no step. That shape is a choice. The index's standard error holds the cut and the cap still. A nearly gapless cell's index can be a fifth from the others'. In plain r²SCAN the mean gap of the cells is 1.23 eV at Γ, but 1.14 eV on the spectrum's mesh, so a gap at Γ can overstate a cell's band gap.", "check_against_measurements": "None of these values has been checked against measurements.", "density_g_per_cm3": {"mean": 4.838, "standard_error": 0.029, "cells": 4}, "youngs_modulus_gpa": null, "refractive_index": {"mean": 3.015, "standard_error": 0.028, "cells": 4}, "static_dielectric_constant": {"mean": 18.063, "standard_error": 0.478, "cells": 4}, "tauc_gap_ev": {"mean": 1.528, "standard_error": 0.043, "cells": 4}, "mean_coordination": {"mean": 2.45, "standard_error": 0.014, "cells": 4}, "mean_bond_length_angstrom": {"mean": 2.553, "standard_error": 0.002, "cells": 4}, "formation_energy_ev_per_atom": {"mean": -0.12, "standard_error": 0.006, "cells": 4}, "reuss_lower_bound_on_youngs_modulus_gpa": null, "neighbours": {"As": {"As": {"number": 0.214, "median_distance_angstrom": 2.512}, "Sb": {"number": 0.143, "median_distance_angstrom": 2.759}, "Se": {"number": 2.679, "median_distance_angstrom": 2.42}}, "Sb": {"As": {"number": 0.08, "median_distance_angstrom": 2.759}, "Se": {"number": 3.03, "median_distance_angstrom": 2.629}}, "Se": {"As": {"number": 0.615, "median_distance_angstrom": 2.42}, "Sb": {"number": 1.242, "median_distance_angstrom": 2.629}, "Se": {"number": 0.189, "median_distance_angstrom": 2.358}}}, "spectrum": {"note": "Near and below the gap it includes the defect states that so fast a quench leaves. There one cell's transition can dominate, and so coarse a mesh can exaggerate it.", "photon_energy_ev": [0.5, 1.0, 1.5, 2.0, 2.5, 3.0, 3.5, 4.0, 4.5], "epsilon_2": [0.0, 0.0, 0.052, 2.353, 6.826, 9.969, 11.577, 12.004, 11.523]}, "each_cells_hse06_gap_between_levels_at_gamma_ev": [1.66, 1.65, 1.626, 1.588], "hse06_shift_of_the_spectrum_ev": 0.427, "each_cells_refractive_index": [3.044, 2.933, 3.022, 3.061], "notes_on_the_results": {"why_null": "Values of youngs_modulus_gpa and reuss_lower_bound_on_youngs_modulus_gpa that aren't known to be sound are left out.", "remarks": ["HSE06's highest filled and lowest empty levels at Γ may be a defect's.", "HSE06's shift is how much further apart it puts the six levels on each side of the gap, on average, than r²SCAN does.", "Tauc's line is fitted to the cells' mean r²SCAN spectrum of independent electrons, raised by HSE06's shift, where α is 100,000 to 400,000 cm⁻¹.", "The cells that have a spectrum have a mean density of 4.838 g/cm³.", "The index depends on the place and the shape of its cut. With a linear ramp from 0.2 eV below the cut to 0.2 eV above it, in place of the cap, it would be 3.018."]}, "run_times": ["melt and quench on a learned NEP in LAMMPS, and an anneal on PET-MAD-S 1.6, of which only 4 hot melts are used here, 6 runs (98 to 102 atoms): 1,088 to 1,396 s each on 4 vCPUs (AMD EPYC).", "r²SCAN+rVV10 dynamics in the DFT code, for one of a quench's four stages, 16 runs (98 to 102 atoms): 187 to 305 s each on one H100.", "r²SCAN+rVV10 relaxation, 4 runs (98 to 102 atoms): 120 to 139 s each on 8 vCPUs (AMD EPYC).", "r²SCAN optical spectrum and HSE06 levels in the DFT code, 4 runs (98 to 102 atoms): 123 to 148 s each on 16 vCPUs (AMD EPYC).", "r²SCAN+rVV10 elastic constants in the DFT code, with the ions' moves proposed by the learned potential PET-MAD-S 1.6, 4 runs (98 to 102 atoms): 182 to 715 s each on 16 vCPUs (AMD EPYC, Intel Xeon).", "r²SCAN response to a field in the DFT code, 4 runs (98 to 102 atoms): 23 to 29 s each on one H100.", "r²SCAN+rVV10 force constants in the DFT code, along moves proposed by the learned potential PET-MAD-S 1.6, 4 runs (98 to 102 atoms): 126 to 176 s each on 16 vCPUs (AMD EPYC)."]}